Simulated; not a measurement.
{"formula": "Tl3Tb2DySe6", "space_group": "C2/m", "property": "refractive index and optical absorption", "method": {"name": "r²SCAN+rVV10 by independent particles, moved to HSE06's gap, without excitons, local fields, phonons or spin–orbit coupling", "program": "our DFT code", "known_error": "We have no test with 4f electrons held in the core, and in our tests on 54 other crystals with direct gaps over 1.2 eV, it missed the refractive index measured below the gap by 3% on average."}, "notes": ["If p, d or f levels of Tl form a band edge, spin–orbit coupling mixes them, which can brighten a weak or forbidden transition, though not one that parity forbids. The 4f electrons of Tb and Dy are held in the core, so every transition from or to them is missing, and the real crystal can absorb light below these onsets.", "The onsets share the error of HSE06's gap. In our tests on six semiconductors with 4f electrons in the core, HSE06's gap was narrower than the measured one, mostly an edge of absorption, by 0.35 eV on average and by up to 0.6.", "Coordinates of k are in the reciprocal axes of the conventional cell.", "The remaining notes are on the crystal's structure and ground state.", "Tb and Dy are calculated as trivalent, with their 4f electrons held in the core, so those moments and levels are left out. Their PAW files are pslibrary's, regenerated with an added f projector that was set by agreement with VASP.", "The gap in r²SCAN+rVV10 is typically 20 to 30% too narrow, by our tests.", "The ground state's values with spin–orbit coupling are our DFT code's without it, plus the changes that VASP finds in r²SCAN, since our DFT code can't add it with our PAW files that hold 4f electrons in the core."], "caution": "Some of these results are doubtful; see the notes after them.", "structure": {"cell": {"a": 7.171, "b": 12.421, "c": 8.055, "beta": 107.26}, "sites": [["Tl", "2a", 0, 0, 0], ["Tl", "4g", 0, 0.333, 0], ["Tb", "4h", 0, 0.1666, 0.5], ["Dy", "2d", 0, 0.5, 0.5], ["Se", "4i", 0.2368, 0, 0.7069], ["Se", "8j", 0.2347, 0.334, 0.7064]], "relaxed_in": "r²SCAN+rVV10", "starting_structure": "a calculated one from the Alexandria database"}, "values": {"refractive_index_at_long_wavelengths": 2.74, "electronic_permittivity": 7.5, "refractive_index_at_589_nm": 3.0, "refractive_index_at_589_nm_by_polarisation": {"along b": 2.96, "along a": 2.96, "perpendicular to the ab plane": 3.07}, "birefringence_at_long_wavelengths": 0.089, "birefringence_at_589_nm": 0.115, "abbe_number": null, "onset_of_direct_absorption_at_1_per_μm_eV": 2.83, "onset_above_band_gap_eV": 1.12, "onset_of_direct_absorption_at_10_per_μm_eV": 3.43, "direct_absorption_at_589_nm_per_μm": 0, "efficiency_of_an_ideal_solar_cell_0.5_μm_thick_by_direct_absorption_percent": 3.9}, "ground_state": {"method": "r²SCAN+rVV10", "program": "our DFT code", "energy_above_hull_meV_per_atom": 0, "magnetic_order_without_4f_moments": "none"}, "notes_on_the_results": {"notes": ["Every transition is moved up by 0.29 eV, which makes the least direct gap 2.23 eV, as in HSE06. The band gap in HSE06 is 1.71 eV, and without phonons nothing is absorbed between the two.", "The transition across r²SCAN+rVV10's least direct gap, at a point near k = (0, 0.04, 0.5), is forbidden or nearly so: its Kane energy 2|p|²/m is under 0.01 eV. The first transition at that point whose mean Kane energy is 1 eV or more lies 1.28 eV higher.", "Direct absorption that is under 1 per μm, but can still matter in a thick piece, begins at the least direct gap of 2.23 eV.", "The polarisations' onsets lie close together: their spread, from where one reaches 1 per μm to where all do, is 0.07 eV.", "Up to 9 eV, the mean ε₂, smoothed by 0.1 eV, has peaks of 15 at 3.9 eV, 15 at 4.6 eV and 3.5 at 8.1 eV.", "The mean index rises by 0.2437 from 656 to 486 nm, for an Abbe number of 8.2, which doesn't count, since the crystal absorbs at or near those wavelengths.", "Sunlight (AM1.5G) offers 22.1 mA/cm² above the band gap of 1.71 eV, of which a film 500 nm thick on a mirror, with no reflection at its front, absorbs 3.1 by direct transitions. With only the radiative loss of a perfect absorber with that gap, a film's efficiency would be 3.9%. With so indirect a gap a real film also absorbs with a phonon's help, as silicon does, and could be far more efficient.", "Spin–orbit coupling, which is left out, narrows the least direct gap by an estimated 0.24 eV, and may move the onsets by as much. The absorption at 589 nm could then be much stronger."]}, "run_times": {"this_property": ["Our DFT code, HSE06 single point with band energies (12 atoms, 48 k-points, bands at 5 k-points): 11 min on 16 vCPUs (Intel Xeon).", "Our DFT code, r²SCAN+rVV10 single point with independent-particle optics (12 atoms, 48 k-points, 160 bands, k·p interpolation between the k-points): 2.8 min on 4 vCPUs (Intel Xeon).", "Our DFT code, r²SCAN+rVV10 single point with independent-particle optics (12 atoms, 48 k-points, 1 k-point for the optics, 38 empty bands): 37 s on 4 vCPUs (Intel Xeon).", "Together these used 3.2 vCPU-hours."]}}